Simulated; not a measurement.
{"formula": "SiC", "space_group": "P3m1", "property": "Seebeck coefficient against doping and temperature", "of": {"carriers": "electrons"}, "method": {"name": "Boltzmann equation at a constant relaxation time, on HSE06's bands with spin–orbit coupling, as our own script fitted them to its levels and r²SCAN's", "program": "The DFT code and BoltzTraP2 26.3.1", "known_error": "In our only tests with gaps over 1 eV in r²SCAN, on three oxides and TiCoSb, whose gaps reach 2.2 eV, it fell short of all 14 measured coefficients, typically by a third. Our checks add no k-points between the lines that a note describes, so a value can occasionally be off by several times what they show, above all where many bands cross near an edge, as in a supercell."}, "notes": ["Each mass is that of one parabolic band with as many electrons and the same conductivity or Seebeck coefficient.", "While one sign of carrier conducts, the coefficient depends on how the relaxation time changes with energy, and not on its length. The second set of values has scattering in proportion to the density of states, which in doped crystals missed measurements by more, nearly always falling short, and sometimes had the wrong sign.", "The highest power factor is sought among the dopings of 10¹⁷ to 10²¹ per cm³ that give the coefficient the carriers' own sign, and leave the Fermi level within 0.5 eV of the gap.", "Doping only moves the Fermi level in the static crystal's bands, which is crude at 10²¹ per cm³. Phonon drag and polarons are left out, and whether the crystal can be so doped or so heated isn't calculated.", "The remaining notes are on the crystal's structure and ground state.", "The gap in r²SCAN is typically 20 to 30% too narrow, by our tests."], "caution": "Some of these results are doubtful; see the notes after them.", "values": {"net_doping_per_cm3": [1e+18, 1e+19, 1e+20, 1e+21], "seebeck_coefficient_microvolt_per_K": {"300 K": [-462, -266, -104, -23], "600 K": [-556, -359, -176, -52], "900 K": [-612, -415, -224, -82]}, "seebeck_coefficient_with_scattering_by_density_of_states_microvolt_per_K": {"300 K": [-428, -232, -64, -5], "600 K": [-505, -308, -128, -17], "900 K": [-558, -361, -174, -32]}, "seebeck_coefficient_by_axis_microvolt_per_K": {"a": {"300 K": [-463, -268, -105, -23], "600 K": [-557, -360, -177, -52], "900 K": [-614, -416, -226, -82]}, "c": {"300 K": [-425, -239, -93, null], "600 K": [-520, -323, null, null], "900 K": [null, null, null, null]}}, "conductivity_over_relaxation_time_1e18_per_ohm_m_s": {"300 K": [0.06, 0.59, 5.8, 50], "600 K": [0.057, 0.57, 5.6, 50], "900 K": [0.056, 0.55, 5.5, 49]}, "conductivity_over_relaxation_time_by_axis_1e18_per_ohm_m_s": {"a": {"300 K": [0.086, 0.85, 8.3, 74], "600 K": [0.083, 0.83, 8.2, 74], "900 K": [0.081, 0.81, 8.0, 73]}, "c": {"300 K": [0.0076, 0.069, 0.63, null], "600 K": [0.0057, 0.056, null, null], "900 K": [null, null, null, null]}}, "fermi_level_above_the_conduction_band_bottom_eV": {"300 K": [-0.08, -0.01, 0.09, 0.41], "600 K": [-0.21, -0.09, 0.06, 0.4], "900 K": [-0.36, -0.18, 0.02, 0.39]}, "conductivity_mass_in_electron_masses": {"300 K": [0.47, 0.48, 0.49, 0.57], "600 K": [0.49, 0.49, 0.5, 0.57], "900 K": [0.51, 0.51, 0.52, 0.57]}, "seebeck_mass_in_electron_masses": {"300 K": [0.78, 0.78, 0.82, 0.77], "600 K": [0.81, 0.81, 0.84, 0.87], "900 K": [0.84, 0.84, 0.85, 0.95]}, "highest_power_factor_over_relaxation_time_1e10_W_per_m_K2_s": {"300 K": 6.3, "600 K": 18, "900 K": 33}, "doping_at_that_power_factor_per_cm3": {"300 K": 9e+19, "600 K": 2e+20, "900 K": 3e+20}, "seebeck_coefficient_at_that_power_factor_microvolt_per_K": {"300 K": -108, "600 K": -130, "900 K": -136}, "gap_of_these_bands_eV": 2.86}, "structure": {"cell": {"a": 3.078, "c": 47.85}, "sites": [["Si", "1a", 0, 0, 0], ["Si", "1a", 0, 0, 0.1053], ["Si", "1a", 0, 0, 0.2106], ["Si", "1a", 0, 0, 0.3159], ["Si", "1a", 0, 0, 0.5264], ["Si", "1a", 0, 0, 0.6842], ["Si", "1a", 0, 0, 0.8947], ["Si", "1b", "1/3", "2/3", 0.0527], ["Si", "1b", "1/3", "2/3", 0.2632], ["Si", "1b", "1/3", "2/3", 0.4211], ["Si", "1b", "1/3", "2/3", 0.6316], ["Si", "1b", "1/3", "2/3", 0.7368], ["Si", "1b", "1/3", "2/3", 0.8421], ["Si", "1c", "2/3", "1/3", 0.1579], ["Si", "1c", "2/3", "1/3", 0.3684], ["Si", "1c", "2/3", "1/3", 0.4737], ["Si", "1c", "2/3", "1/3", 0.579], ["Si", "1c", "2/3", "1/3", 0.7895], ["Si", "1c", "2/3", "1/3", 0.9474], ["C", "1a", 0, 0, 0.0395], ["C", "1a", 0, 0, 0.1447], ["C", "1a", 0, 0, 0.25], ["C", "1a", 0, 0, 0.3553], ["C", "1a", 0, 0, 0.5659], ["C", "1a", 0, 0, 0.7238], ["C", "1a", 0, 0, 0.9342], ["C", "1b", "1/3", "2/3", 0.0922], ["C", "1b", "1/3", "2/3", 0.3028], ["C", "1b", "1/3", "2/3", 0.4607], ["C", "1b", "1/3", "2/3", 0.671], ["C", "1b", "1/3", "2/3", 0.7763], ["C", "1b", "1/3", "2/3", 0.8816], ["C", "1c", "2/3", "1/3", 0.1975], ["C", "1c", "2/3", "1/3", 0.4079], ["C", "1c", "2/3", "1/3", 0.5132], ["C", "1c", "2/3", "1/3", 0.6185], ["C", "1c", "2/3", "1/3", 0.8291], ["C", "1c", "2/3", "1/3", 0.987]], "relaxed_in": "r²SCAN", "starting_structure": "a measured one from the Crystallography Open Database"}, "ground_state": {"method": "r²SCAN", "program": "dft", "energy_above_hull_meV_per_atom": 0, "magnetic_order": "none"}, "notes_on_the_results": {"notes": ["The bands are r²SCAN's, corrected by a fit to HSE06's own levels at 37 k-points. Near the edges the fit misses a point that is left out of it by about 1 meV, on average.", "The bands have a gap of 2.86 eV, against a gap of 2.34 eV in r²SCAN with spin–orbit coupling.", "The sums count the calculated bands' states within 1.2 eV of the band edges, with BoltzTraP2's limit on the Fermi function's argument (fd._FD_XMAX) set to 60. For the second set, our script finds the mean squared velocity at each energy in bins of 0.005 meV, on up to eight randomly shifted k-meshes.", "BoltzTraP2 interpolated the bands from 309 k-points that symmetry leaves distinct, and misses further points near the edges by about 7 meV. The crystal's lattice planes lie up to 47.9 Å apart, so each k-point near a band edge was put on a line of 16 across the zone, at right angles to those planes. As a check, the sums were repeated with lines of half as many, and with a Fourier series that is smoother from one line to the next, each time with other random shifts. That changes the given tables of Seebeck coefficients and conductivities by 5% or less, with a coefficient's size taken as at least 86 μV/K and at most 500. Any that it changes by over 5%, or doesn't give, is null, as is an axis's coefficient wherever its conductivity is. So is any mass or power factor that rests on one, or itself changes by over 10%, or whose best doping isn't settled. The values along an axis are null wherever it conducts under 2% as well as the best, since the fit's errors of a few meV can exceed the bands' own dispersion along it.", "The values without an axis are for grains of all orientations side by side. It can conduct under 5% as well along c as it does at best, so the coefficient there is of little use."]}, "run_times": {"this_property": ["r²SCAN+SOC single point with band energies, 4 runs (38 atoms, 64 k-points): from 17 s (bands at 7 k-points) to 50 s (bands at 55 k-points) on 16 vCPUs (AMD EPYC), summing to 2.3 min.", "Gaussian-process model of a hybrid's correction to the bands, 3 runs: 1 s each on 4 vCPUs (AMD EPYC), summing to 3 s.", "HSE06+SOC single point with band energies, 5 runs (38 atoms, 36 k-points, bands at 6 k-points, light settings): 4.2 to 7.5 min each on 32 vCPUs, summing to 29 min.", "r²SCAN+SOC single point with band energies, 3 runs (38 atoms, 64 k-points, bands at 87 k-points): 3.6 to 14 min each on 16 vCPUs (Intel Xeon), summing to 22 min.", "BoltzTraP2, band interpolation and Boltzmann transport, 3 runs (38 atoms, 92 bands): from 3.8 min (161 irreducible k-points) to 18 min (309 irreducible k-points) on 4 vCPUs (AMD EPYC), summing to 35 min.", "Together these used 24 vCPU-hours."]}}